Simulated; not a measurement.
{"series": "Core levels after a step on hydroxylated α-Al₂O₃(0001), with 15.3 bridging OH per nm²: HfL₄ binds at O–H and loses L as HL", "what_changes": "the ligand L", "about": "These values are gathered from the members' own records, and the series may have further members that aren't given here. A pair of members is compared in the methods that have both. The methods disagree on it if two put it in opposite orders, each by more than any stated margin, and it's otherwise too close to tell if one is within that margin. Signs are counted likewise. A percentage is null where the mean size is within the margin. Agreement between methods doesn't show that they're right.", "quantities": [{"quantity": "Hf 4f7/2 binding energy from the clean face's vacuum level, in eV", "methods_and_checks": ["Plane-wave PAW DFT in VASP 6.6.1, as the difference of total energies with and without a core hole, corrected on a surface for the hole's periodic images. Each functional takes the same structure, which r²SCAN+rVV10 in our DFT code relaxed, mostly from a learned potential's proposal. Each element's binding energies are tied to one measured line, so the functionals' agreement on their size shows little, and it's their changes between members that test them. The runs have a frozen core, and on our test molecules r²SCAN's 2p shifts of Al, Si, P and S were on average 6 to 7% larger than all-electron PySCF's, by up to 0.6 eV, and some metals' were off by as large a share or more. A small shift whose initial- and final-state parts nearly cancel can be off by a larger one. A member with unlike atoms of an element gives the sort that its note names. Unless the quantity names an element, that atom can be of another element from one member to the next, as the one that binds comes first. Outside metals each face has its own zero, its vacuum level, so a change of binding energy between faces includes that of their potentials, and spectra wouldn't show it as it stands. Members can differ in their site and coverage, and their own records have the known errors."], "members": [{"member": "Br", "note": "4f7/2 of Hf in Br3Hf, bonded to 3 Br, and to 3 O of the surface; its sort is unchecked against measurements", "r²SCAN": 21.03, "HSE06": 21.03, "PBEsol": 20.62}, {"member": "Cl", "note": "4f7/2 of Hf in Cl3Hf, bonded to 3 Cl, and to 3 O of the surface; its own record has a doubt; its sort is unchecked against measurements", "r²SCAN": 21.09, "HSE06": 21.08, "PBEsol": 20.67}, {"member": "I", "note": "4f7/2 of Hf in HfI3, bonded to 3 I, and to 3 O of the surface; its sort is unchecked against measurements", "r²SCAN": 20.91, "HSE06": 20.94, "PBEsol": 20.53}, {"member": "NEtMe", "note": "4f7/2 of Hf in C9H24HfN3, bonded to 3 N, and to 3 O of the surface; its own record has a doubt; its sort is unchecked against measurements", "r²SCAN": 19.39, "HSE06": 19.37, "PBEsol": 19.05}, {"member": "NEt₂", "note": "4f7/2 of Hf in C12H30HfN3, bonded to 3 N, and to 3 O of the surface; its own record has a doubt; its sort is unchecked against measurements", "r²SCAN": 19.47, "HSE06": 19.46, "PBEsol": 19.15}, {"member": "OMe (monomer)", "note": "4f7/2 of Hf in C3H9HfO3, bonded to 3 O, and to 3 O of the surface; its sort is unchecked against measurements", "r²SCAN": 19.92, "HSE06": 19.92, "PBEsol": 19.57}, {"member": "OtBu", "note": "4f7/2 of Hf in C12H27HfO3, bonded to 3 O, and to 3 O of the surface; its sort is unchecked against measurements", "r²SCAN": 19.93, "HSE06": 19.92, "PBEsol": 19.58}], "agreement": {"margin": 0.1, "all methods": {"on_each_member's_sign": {"agree": 7, "disagree": 0}, "on_each_pair's_order": {"agree": 17, "disagree": 0, "too_close_to_tell": 4}}, "HSE06 against r²SCAN": {"on_each_member's_sign": {"agree": 7, "disagree": 0}, "on_each_pair's_order": {"agree": 17, "disagree": 0, "too_close_to_tell": 4}, "mean_difference": -0.00286, "mean_absolute_difference_as_percent_of_the_mean_size": 0.1, "mean_absolute_difference_in_changes_between_members_as_percent_of_their_mean_size": 2.0}, "PBEsol against r²SCAN": {"on_each_member's_sign": {"agree": 7, "disagree": 0}, "on_each_pair's_order": {"agree": 17, "disagree": 0, "too_close_to_tell": 4}, "mean_difference": -0.367, "mean_absolute_difference_as_percent_of_the_mean_size": 1.8, "mean_absolute_difference_in_changes_between_members_as_percent_of_their_mean_size": 5.1}}}, {"quantity": "shift from the substrate's own line, of a surface atom that the species has changed, in eV", "methods_and_checks": ["Plane-wave PAW DFT in VASP 6.6.1, as the difference of total energies with and without a core hole, corrected on a surface for the hole's periodic images. Each functional takes the same structure, which r²SCAN+rVV10 in our DFT code relaxed, mostly from a learned potential's proposal. Each element's binding energies are tied to one measured line, so the functionals' agreement on their size shows little, and it's their changes between members that test them. The runs have a frozen core, and on our test molecules r²SCAN's 2p shifts of Al, Si, P and S were on average 6 to 7% larger than all-electron PySCF's, by up to 0.6 eV, and some metals' were off by as large a share or more. A small shift whose initial- and final-state parts nearly cancel can be off by a larger one. A member with unlike atoms of an element gives the sort that its note names. Unless the quantity names an element, that atom can be of another element from one member to the next, as the one that binds comes first. Outside metals each face has its own zero, its vacuum level, so a change of binding energy between faces includes that of their potentials, and spectra wouldn't show it as it stands. Members can differ in their site and coverage, and their own records have the known errors."], "members": [{"member": "Br", "note": "1s of surface O bonded to 2 Al, and to Hf of the species; its sort is unchecked against measurements", "r²SCAN": -0.09, "HSE06": -0.07, "PBEsol": -0.08}, {"member": "Cl", "note": "1s of surface O bonded to 2 Al, and to Hf of the species; its own record has a doubt; its sort is unchecked against measurements", "r²SCAN": -0.11, "HSE06": -0.09, "PBEsol": -0.1}, {"member": "I", "note": "1s of surface O bonded to 2 Al, and to Hf of the species; its sort is unchecked against measurements", "r²SCAN": -0.08, "HSE06": -0.05, "PBEsol": -0.07}, {"member": "NEtMe", "note": "1s of surface O bonded to 2 Al, and to Hf of the species; its own record has a doubt; its sort is unchecked against measurements", "r²SCAN": -0.78, "HSE06": -0.75, "PBEsol": -0.75}, {"member": "NEt₂", "note": "1s of surface O bonded to 2 Al, and to Hf of the species; its own record has a doubt; its sort is unchecked against measurements", "r²SCAN": -0.74, "HSE06": -0.72, "PBEsol": -0.71}, {"member": "OMe (monomer)", "note": "1s of surface O bonded to 2 Al, and to Hf of the species; its sort is unchecked against measurements", "r²SCAN": -0.63, "HSE06": -0.6, "PBEsol": -0.6}, {"member": "OtBu", "note": "1s of surface O bonded to 2 Al, and to Hf of the species; its sort is unchecked against measurements", "r²SCAN": -0.69, "HSE06": -0.65, "PBEsol": -0.66}], "agreement": {"margin": 0.1, "all methods": {"on_each_member's_sign": {"agree": 4, "disagree": 0, "too_close_to_tell": 3}, "on_each_pair's_order": {"agree": 14, "disagree": 0, "too_close_to_tell": 7}}, "HSE06 against r²SCAN": {"on_each_member's_sign": {"agree": 4, "disagree": 0, "too_close_to_tell": 3}, "on_each_pair's_order": {"agree": 14, "disagree": 0, "too_close_to_tell": 7}, "mean_difference": 0.0271, "mean_absolute_difference_as_percent_of_the_mean_size": 6.1, "mean_absolute_difference_in_changes_between_members_as_percent_of_their_mean_size": 2.3}, "PBEsol against r²SCAN": {"on_each_member's_sign": {"agree": 4, "disagree": 0, "too_close_to_tell": 3}, "on_each_pair's_order": {"agree": 14, "disagree": 0, "too_close_to_tell": 7}, "mean_difference": 0.0214, "mean_absolute_difference_as_percent_of_the_mean_size": 4.8, "mean_absolute_difference_in_changes_between_members_as_percent_of_their_mean_size": 3.0}}}, {"quantity": "N 1s binding energy from the clean face's vacuum level, in eV", "methods_and_checks": ["Plane-wave PAW DFT in VASP 6.6.1, as the difference of total energies with and without a core hole, corrected on a surface for the hole's periodic images. Each functional takes the same structure, which r²SCAN+rVV10 in our DFT code relaxed, mostly from a learned potential's proposal. Each element's binding energies are tied to one measured line, so the functionals' agreement on their size shows little, and it's their changes between members that test them. The runs have a frozen core, and on our test molecules r²SCAN's 2p shifts of Al, Si, P and S were on average 6 to 7% larger than all-electron PySCF's, by up to 0.6 eV, and some metals' were off by as large a share or more. A small shift whose initial- and final-state parts nearly cancel can be off by a larger one. A member with unlike atoms of an element gives the sort that its note names. Unless the quantity names an element, that atom can be of another element from one member to the next, as the one that binds comes first. Outside metals each face has its own zero, its vacuum level, so a change of binding energy between faces includes that of their potentials, and spectra wouldn't show it as it stands. Members can differ in their site and coverage, and their own records have the known errors."], "members": [{"member": "NEtMe", "note": "1s of N in C9H24HfN3, bonded to 2 C and Hf; its own record has a doubt; its sort is unchecked against measurements", "r²SCAN": 401.33, "HSE06": 401.34, "PBEsol": 401.51}, {"member": "NEt₂", "note": "1s of N in C12H30HfN3, bonded to 2 C and Hf; its own record has a doubt; its sort is unchecked against measurements", "r²SCAN": 401.09, "HSE06": 401.11, "PBEsol": 401.28}], "agreement": {"margin": 0.1, "all methods": {"on_each_member's_sign": {"agree": 2, "disagree": 0}, "on_each_pair's_order": {"agree": 1, "disagree": 0}}, "HSE06 against r²SCAN": {"on_each_member's_sign": {"agree": 2, "disagree": 0}, "on_each_pair's_order": {"agree": 1, "disagree": 0}, "mean_difference": 0.015, "mean_absolute_difference_as_percent_of_the_mean_size": 0.0, "mean_absolute_difference_in_changes_between_members_as_percent_of_their_mean_size": 4.2}, "PBEsol against r²SCAN": {"on_each_member's_sign": {"agree": 2, "disagree": 0}, "on_each_pair's_order": {"agree": 1, "disagree": 0}, "mean_difference": 0.185, "mean_absolute_difference_as_percent_of_the_mean_size": 0.0, "mean_absolute_difference_in_changes_between_members_as_percent_of_their_mean_size": 4.2}}}, {"quantity": "C 1s binding energy from the clean face's vacuum level, in eV", "methods_and_checks": ["Plane-wave PAW DFT in VASP 6.6.1, as the difference of total energies with and without a core hole, corrected on a surface for the hole's periodic images. Each functional takes the same structure, which r²SCAN+rVV10 in our DFT code relaxed, mostly from a learned potential's proposal. Each element's binding energies are tied to one measured line, so the functionals' agreement on their size shows little, and it's their changes between members that test them. The runs have a frozen core, and on our test molecules r²SCAN's 2p shifts of Al, Si, P and S were on average 6 to 7% larger than all-electron PySCF's, by up to 0.6 eV, and some metals' were off by as large a share or more. A small shift whose initial- and final-state parts nearly cancel can be off by a larger one. A member with unlike atoms of an element gives the sort that its note names. Unless the quantity names an element, that atom can be of another element from one member to the next, as the one that binds comes first. Outside metals each face has its own zero, its vacuum level, so a change of binding energy between faces includes that of their potentials, and spectra wouldn't show it as it stands. Members can differ in their site and coverage, and their own records have the known errors."], "members": [{"member": "NEtMe", "note": "1s of C in C9H24HfN3, bonded to 3 H and N; its own record has a doubt; its sort is unchecked against measurements", "r²SCAN": 289.3, "HSE06": 289.31, "PBEsol": 289.28}, {"member": "NEt₂", "note": "1s of C in C12H30HfN3, bonded to 2 H, N and C; its own record has a doubt; its sort is unchecked against measurements", "r²SCAN": 289.17, "HSE06": 289.19, "PBEsol": 289.2}, {"member": "OMe (monomer)", "note": "1s of C in C3H9HfO3, bonded to 3 H and O; its sort is unchecked against measurements", "r²SCAN": 290.39, "HSE06": 290.39, "PBEsol": 290.33}, {"member": "OtBu", "note": "1s of C in C12H27HfO3, bonded to O and 3 C; its sort is unchecked against measurements", "r²SCAN": 290.51, "HSE06": 290.57, "PBEsol": 290.6}], "agreement": {"margin": 0.1, "all methods": {"on_each_member's_sign": {"agree": 4, "disagree": 0}, "on_each_pair's_order": {"agree": 5, "disagree": 0, "too_close_to_tell": 1}}, "HSE06 against r²SCAN": {"on_each_member's_sign": {"agree": 4, "disagree": 0}, "on_each_pair's_order": {"agree": 6, "disagree": 0}, "mean_difference": 0.0225, "mean_absolute_difference_as_percent_of_the_mean_size": 0.0, "mean_absolute_difference_in_changes_between_members_as_percent_of_their_mean_size": 3.7}, "PBEsol against r²SCAN": {"on_each_member's_sign": {"agree": 4, "disagree": 0}, "on_each_pair's_order": {"agree": 5, "disagree": 0, "too_close_to_tell": 1}, "mean_difference": 0.01, "mean_absolute_difference_as_percent_of_the_mean_size": 0.0, "mean_absolute_difference_in_changes_between_members_as_percent_of_their_mean_size": 9.8}}}, {"quantity": "O 1s binding energy from the clean face's vacuum level, in eV", "methods_and_checks": ["Plane-wave PAW DFT in VASP 6.6.1, as the difference of total energies with and without a core hole, corrected on a surface for the hole's periodic images. Each functional takes the same structure, which r²SCAN+rVV10 in our DFT code relaxed, mostly from a learned potential's proposal. Each element's binding energies are tied to one measured line, so the functionals' agreement on their size shows little, and it's their changes between members that test them. The runs have a frozen core, and on our test molecules r²SCAN's 2p shifts of Al, Si, P and S were on average 6 to 7% larger than all-electron PySCF's, by up to 0.6 eV, and some metals' were off by as large a share or more. A small shift whose initial- and final-state parts nearly cancel can be off by a larger one. A member with unlike atoms of an element gives the sort that its note names. Unless the quantity names an element, that atom can be of another element from one member to the next, as the one that binds comes first. Outside metals each face has its own zero, its vacuum level, so a change of binding energy between faces includes that of their potentials, and spectra wouldn't show it as it stands. Members can differ in their site and coverage, and their own records have the known errors."], "members": [{"member": "OMe (monomer)", "note": "1s of O in C3H9HfO3, bonded to C and Hf; its sort is unchecked against measurements", "r²SCAN": 535.08, "HSE06": 535.03, "PBEsol": 535.22}, {"member": "OtBu", "note": "1s of O in C12H27HfO3, bonded to C and Hf; the mean of 1 at 534.36 and 2 at 534.77 in r²SCAN; its sort is unchecked against measurements", "r²SCAN": 534.63, "HSE06": 534.58, "PBEsol": 534.78}], "agreement": {"margin": 0.1, "all methods": {"on_each_member's_sign": {"agree": 2, "disagree": 0}, "on_each_pair's_order": {"agree": 1, "disagree": 0}}, "HSE06 against r²SCAN": {"on_each_member's_sign": {"agree": 2, "disagree": 0}, "on_each_pair's_order": {"agree": 1, "disagree": 0}, "mean_difference": -0.05, "mean_absolute_difference_as_percent_of_the_mean_size": 0.0, "mean_absolute_difference_in_changes_between_members_as_percent_of_their_mean_size": 0.0}, "PBEsol against r²SCAN": {"on_each_member's_sign": {"agree": 2, "disagree": 0}, "on_each_pair's_order": {"agree": 1, "disagree": 0}, "mean_difference": 0.145, "mean_absolute_difference_as_percent_of_the_mean_size": 0.0, "mean_absolute_difference_in_changes_between_members_as_percent_of_their_mean_size": 2.2}}}]}